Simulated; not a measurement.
{"formula": "Sr2AgHg", "space_group": "Amm2", "property": "relaxed structure and formation energy", "method": {"name": "r²SCAN", "program": "our DFT code", "known_error": "On alloys and other crystals with few anions or none in our tests, it missed measured formation enthalpies by 0.05 eV per atom and volumes by 1.5% on average. Its competing phases and elements may have used any of our builds. Put on one zero, their energies agreed within 0.13 meV per atom in nine of ten, but about one magnetic run in fifty ended in another state."}, "notes": ["A learned potential took the relaxation's first steps, and DFT finished it. No distortion of lower symmetry was looked for, except any that an order of spins or orbitals brings, so the crystal may be unstable against one.", "The values with spin–orbit coupling rest on a further run, with no atom moved. All the others leave it out. In our tests on six compounds, our DFT code and VASP differed by 0.01 eV per atom on average in the coupling's effect on the formation energy.", "The hull is built from a list of measured and predicted phases of these elements, in the same method. Most of those were relaxed by a learned potential and then loosely by DFT, which in a few left the potential's cell as it was.", "In our tests the cohesive energies of 22 transition metals missed by 0.4 eV per atom on average, and a compound carries its elements' errors in proportion.", "The states at the Fermi level are averaged over about 0.1 eV.", "A label such as Sr1 counts that element's sites, in the structure's order."], "caution": "Some of these results are doubtful; see the notes after them.", "values": {"formation_energy_eV_per_atom": -0.421, "energy_above_hull_meV_per_atom": 14, "cohesive_energy_eV_per_atom": 2.15, "band_gap_eV": 0.0, "states_at_fermi_level_per_eV_per_atom": 0.65, "unenhanced_sommerfeld_coefficient_mJ_per_K2_per_mol_of_atoms": 1.54, "density_g_per_cm3": 6.16, "volume_Å3_per_atom": 32.62, "magnetic_order": "none", "formation_energy_with_spin_orbit_eV_per_atom": -0.456, "band_gap_with_spin_orbit_eV": 0.0, "states_at_fermi_level_with_spin_orbit_per_eV_per_atom": 0.54, "dimensions_of_bonding": 3, "is_polar": true, "nearest_neighbours_Å": {"Ag–Hg": 2.99, "Sr–Ag": 3.39, "Sr–Hg": 3.39}, "neighbours": {"Sr1": "4 Hg at 3.39 Å, 3 Ag (2 at 3.41 and 1 at 3.48 Å) and 6 Sr (2 at 4.18 and 4 at 4.22 Å)", "Sr2": "4 Ag at 3.39 Å, 3 Hg (2 at 3.41 and 1 at 3.47 Å) and 6 Sr (2 at 4.18 and 4 at 4.22 Å)", "Ag": "2 Hg at 2.99 Å (108° apart) and 7 Sr (4 at 3.39, 2 at 3.41 and 1 at 3.48 Å)", "Hg": "2 Ag at 2.99 Å (108° apart) and 7 Sr (4 at 3.39, 2 at 3.41 and 1 at 3.47 Å)"}, "lowest_mixture_of_other_formulas": [{"formula": "SrAg", "space_group": "Pnma", "share_of_atoms": 0.5, "formation_energy_eV_per_atom": -0.289, "structure_is_from": "the Materials Project"}, {"formula": "SrHg", "space_group": "Pm-3m", "share_of_atoms": 0.5, "formation_energy_eV_per_atom": -0.58, "structure_is_from": "the Materials Project"}], "energy_above_that_mixture_meV_per_atom": 14}, "structure": {"cell": {"a": 4.841, "b": 4.451, "c": 12.112}, "sites": [["Sr", "2a", 0, 0, 0], ["Sr", "2b", 0.5, 0, 0.2812], ["Ag", "2a", 0, 0, 0.7128], ["Hg", "2b", 0.5, 0, 0.5675]], "relaxed_in": "r²SCAN", "before_relaxation": {"source": "a calculated one from the Alexandria database", "space_group": "Amm2", "cell": {"a": 4.944, "b": 4.426, "c": 12.154}, "sites": [["Sr", "2a", 0, 0, 0], ["Sr", "2b", 0.5, 0, 0.2812], ["Ag", "2a", 0, 0, 0.7154], ["Hg", "2b", 0.5, 0, 0.566]]}}, "notes_on_the_results": {"notes": ["The formation energy is relative to fcc Sr (ferromagnetic in r²SCAN, unlike the real metal; the moments lower that metal by about 8 meV per Sr atom), fcc Ag and solid Hg.", "Learned potentials relaxed some other structures of this formula and put them higher, and DFT didn't calculate them, so one may still be lower. The nearest is in space group Fm-3m, and is estimated to lie about 20 meV per atom higher.", "The relaxed crystal is itself among the listed phases, one from Alexandria.", "No lower state came from starting with parallel or opposed spins."]}, "run_times": {"relaxation_and_ground_state": ["The learned potential PET-MAD, first guess at the structure, which DFT may not use (4 atoms): 9 s on 4 vCPUs (AMD EPYC).", "Our DFT code, r²SCAN single point, 10 runs: from 12 s (4 atoms, 288 k-points, light settings) to 98 s (8 atoms, 120 k-points, spin-polarised, light settings) on 4 vCPUs (Intel Xeon), summing to 6.9 min.", "Our DFT code, r²SCAN single point (8 atoms, 144 k-points, spin-polarised, light settings): 31 s on 16 vCPUs (Intel Xeon).", "Our DFT code, r²SCAN relaxation (4 atoms, 270 k-points, 5 steps): 28 s on 4 vCPUs (Intel Xeon).", "Our DFT code, r²SCAN relaxation (4 atoms, 1,600 k-points, 7 steps): 46 s on 16 vCPUs (Intel Xeon).", "Our DFT code, r²SCAN single point with band energies (4 atoms, 320 k-points, bands at 268 k-points): 51 s on 4 vCPUs (Intel Xeon).", "Our DFT code, r²SCAN single point with density of states (4 atoms, 1,296 k-points): 62 s on 4 vCPUs (Intel Xeon).", "Our DFT code, r²SCAN+SOC single point with density of states (4 atoms, 1,296 k-points): 57 s on 16 vCPUs (Intel Xeon).", "Together these used 73 vCPU-minutes."]}}